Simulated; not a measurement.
{"formula": "AgBF4", "space_group": "Cmcm", "property": "phonon spectrum", "method": {"name": "harmonic phonons by finite displacements in r²SCAN", "program": "Our DFT code for the forces and phonopy 4.13 for the interpolation, with our own scripts for the force constants and sums", "known_error": "In our tests of r²SCAN, 11 of 136 crystals with a measured structure had an imaginary mode, and in 7 crystals whose lowest mode was at 20i to 73i cm⁻¹, VASP's lay within 9 cm⁻¹ of it."}, "notes": ["The force constants are from frozen waves at 10 distinct wavevectors, on a superlattice that is at least 12 Å across.", "The LO–TO splitting is from Born charges and ε∞ found by perturbation theory in our DFT code with r²SCAN.", "The optical frequencies at Γ are without the shift of the longitudinal modes.", "The zone's boundary is listed only where a wave doubles the cell.", "The dispersion's lines are in the reciprocal axes of the conventional cell, and run from Γ up to the wave that doubles the primitive cell. A point with * is interpolated, which is least sure for the lowest branches, and can make a real mode imaginary. At ζ = 0 the longitudinal modes have their shift for that direction.", "A negative frequency is an imaginary one.", "Wavevectors q are in the reciprocal axes of the conventional cell.", "The remaining notes are on the crystal's structure and ground state.", "r²SCAN puts Cu's and Ag's filled d levels too high, so such a compound's gap is typically 1 to 2 eV too narrow, and can close."], "caution": "Some of these results are doubtful; see the notes after them.", "structure": {"cell": {"a": 6.994, "b": 6.365, "c": 7.198}, "sites": [["Ag", "4c", 0, 0.1595, 0.25], ["B", "4c", 0, 0.6572, 0.25], ["F", "8f", 0, 0.2135, 0.5924], ["F", "8g", 0.1624, 0.5275, 0.25]], "relaxed_in": "r²SCAN", "starting_structure": "a calculated one from the Open Quantum Materials Database"}, "values": {"has_imaginary_modes": true, "most_imaginary_frequency_cm-1": -27, "most_imaginary_at": "q = (1, 0, 0)", "highest_frequency_cm-1": 1153, "optical_frequencies_at_gamma_cm-1": [-8, 36, 52, 54, 56, 56, 57, 68, 76, 133, 134, 141, 147, 165, 166, 327, 329, 366, 373, 503, 508, 509, 514, 540, 543, 770, 774, 1011, 1013, 1022, 1029, 1051, 1069], "highest_longitudinal_frequency_at_gamma_cm-1": 1153, "frequencies_at_zone_boundary_cm-1": {"q = (1, 0, 0)": [-27, -24, 15, 41, 49, 53, 55, 59, 63, 63, 84, 91, 135, 136, 139, 141, 142, 150, 330, 336, 379, 394, 502, 503, 504, 514, 533, 544, 772, 772, 1025, 1044, 1046, 1064, 1066, 1084], "q = (1, 0, 1/2)": [-26, -26, 51, 51, 52, 52, 57, 57, 83, 83, 88, 88, 118, 118, 140, 140, 145, 145, 333, 333, 386, 386, 503, 503, 508, 508, 538, 538, 772, 772, 1043, 1043, 1055, 1055, 1070, 1070], "q = (0, 0, 1/2)": [-4, -4, 24, 24, 53, 53, 56, 56, 74, 74, 88, 88, 130, 130, 142, 142, 165, 165, 328, 328, 370, 370, 508, 508, 509, 509, 542, 542, 772, 772, 1016, 1016, 1033, 1033, 1098, 1098], "q = (1/2, 1/2, 0)": [13, 16, 32, 46, 59, 63, 64, 66, 66, 84, 100, 101, 116, 117, 131, 150, 152, 157, 329, 333, 373, 379, 506, 507, 507, 510, 537, 545, 772, 772, 1023, 1025, 1037, 1038, 1056, 1143], "q = (1/2, 1/2, 1/2)": [21, 21, 60, 60, 63, 63, 65, 65, 82, 82, 99, 99, 115, 115, 122, 122, 161, 161, 331, 331, 376, 376, 506, 506, 509, 509, 541, 541, 772, 772, 1023, 1023, 1027, 1027, 1112, 1112]}, "dispersion_cm-1": {"(ζ, 0, 0)": {"ζ = 0": [-8, 0, 0, 0, 36, 52, 56, 56, 57, 68, 73, 76, 133, 134, 141, 147, 165, 192, 327, 329, 366, 373, 503, 509, 510, 513, 540, 543, 770, 774, 1011, 1013, 1029, 1051, 1069, 1119], "ζ = 1/2": [-10, 30, 31, 36, 46, 54, 65, 68, 68, 77, 77, 86, 128, 134, 138, 146, 148, 156, 329, 333, 373, 384, 503, 506, 507, 514, 537, 543, 771, 773, 1019, 1034, 1043, 1057, 1057, 1107], "ζ = 1": [-27, -24, 15, 41, 49, 53, 55, 59, 63, 63, 84, 91, 135, 136, 139, 141, 142, 150, 330, 336, 379, 394, 502, 503, 504, 514, 533, 544, 772, 772, 1025, 1044, 1046, 1064, 1066, 1084]}, "(0, ζ, 0)": {"ζ = 0": [-8, 0, 0, 0, 36, 52, 54, 56, 56, 57, 68, 76, 133, 141, 147, 165, 166, 176, 327, 329, 366, 373, 503, 508, 509, 513, 540, 548, 770, 774, 1011, 1013, 1022, 1029, 1069, 1153], "ζ = 1/2": [28, 32, 33, 36, 39, 39, 49, 72, 74, 82, 93, 99, 115, 131, 136, 150, 153, 153, 328, 333, 373, 381, 505, 507, 507, 510, 536, 547, 771, 773, 1027, 1029, 1043, 1045, 1046, 1131], "ζ = 1": [-27, -24, 15, 41, 49, 53, 55, 59, 63, 63, 84, 91, 135, 136, 139, 141, 142, 150, 330, 336, 379, 394, 502, 503, 504, 514, 533, 544, 772, 772, 1025, 1044, 1046, 1064, 1066, 1084]}, "(0, 0, ζ)": {"ζ = 0": [-8, 0, 0, 0, 36, 52, 54, 56, 56, 57, 76, 80, 133, 134, 141, 165, 166, 175, 327, 329, 366, 373, 503, 508, 509, 513, 540, 543, 770, 774, 1011, 1022, 1029, 1051, 1069, 1112], "ζ = 1/4*": [-7, -2, 13, 30, 48, 52, 54, 56, 56, 71, 80, 82, 126, 136, 139, 164, 165, 166, 328, 329, 367, 372, 504, 508, 509, 512, 541, 543, 771, 773, 1012, 1020, 1029, 1041, 1081, 1109], "ζ = 1/2": [-4, -4, 24, 24, 53, 53, 56, 56, 74, 74, 88, 88, 130, 130, 142, 142, 165, 165, 328, 328, 370, 370, 508, 508, 509, 509, 542, 542, 772, 772, 1016, 1016, 1033, 1033, 1098, 1098]}}, "density_of_states": {"bin_width_cm-1": 100, "percent_of_modes": [32, 17, 0, 11, 0, 17, 0, 6, 0, 0, 14, 2], "percent_imaginary": 1.0}, "mean_frequency_cm-1": null, "zero_point_energy_meV_per_atom": null, "vibrational_entropy_J_per_K_mol_atoms": null, "isochoric_heat_capacity_J_per_K_mol_atoms": null}, "ground_state": {"method": "r²SCAN", "program": "our DFT code", "energy_above_hull_meV_per_atom": 12, "magnetic_order": "none"}, "notes_on_the_results": {"notes": ["There are imaginary modes at 5 of the 10 wavevectors that were calculated. The lowest calculated mode is 27i cm⁻¹ at the zone-boundary point q = (1, 0, 0). It has 100% of its kinetic energy on F. F moves furthest. So the crystal would distort at 0 K, unless zero-point motion prevents it. Heat can make such a structure stable, which harmonic phonons can't show.", "The sums over the modes don't count as values, since they need every mode to be real. With every imaginary mode, which is 1.0% of all, taken as a real one of the same size, the sums over the zone give a mean frequency of 386 cm⁻¹, a zero-point energy of 71.9 meV per atom, and at 298 K an entropy of 29.1 and a heat capacity of 18.1 J/(K·mol of atoms). The lowest gap in the spectrum runs from 192 to 327 cm⁻¹.", "The remaining notes are on the crystal's structure and ground state.", "The crystal's relaxation moved far from the starting structure.", "The crystal lies 12 meV per atom above another structure of this formula, a measured one (COD 1509210) in space group Pnma."]}, "run_times": {"this_property": ["Our DFT code, r²SCAN single point, 51 runs: from 12 s (12 atoms, 64 k-points) to 50 s (24 atoms, 32 k-points) on 4 vCPUs (Intel Xeon), summing to 26 min.", "Our DFT code, r²SCAN single point, 23 runs (48 atoms, 16 k-points): 9 to 29 s each on 16 vCPUs, summing to 8.0 min.", "Our DFT code, r²SCAN DFPT permittivity and Born charges with their ground state (12 atoms, 72 k-points, further k-points of its own for the field's response): 8 s on 16 vCPUs (AMD EPYC).", "phonopy, phonon spectrum and thermal properties from given force constants (12 atoms): 2 s on 4 vCPUs (AMD EPYC).", "phonopy, phonon density of states from given force constants (12 atoms): 2 s on 4 vCPUs (AMD EPYC).", "phonopy, phonon dispersion from given force constants (12 atoms): 1 s on 4 vCPUs (AMD EPYC).", "Together these used 3.9 vCPU-hours."]}}